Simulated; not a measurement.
{"formula": "RbPdAlF6", "space_group": "Pnma", "property": "relaxed structure and formation energy", "method": {"name": "r²SCAN", "program": "dft", "known_error": "On oxides and halides in our tests, it missed measured formation enthalpies by 0.07 eV per atom and volumes by 1% on average. Its competing phases and elements may have used one too. Put on one zero, their energies agreed within 0.13 meV per atom in nine of ten, but about one magnetic run in fifty ended in another state."}, "notes": ["The hull is built from a list of measured and predicted phases of these elements, in the same method. Most of those were relaxed by a learned potential and then loosely by DFT, which in a few left the potential's cell as it was.", "In our tests the cohesive energies of 22 transition metals missed by 0.4 eV per atom on average, and a compound carries its elements' errors in proportion.", "A label such as F1 counts that element's sites, in the structure's order.", "The formation energy is relative to bcc Rb, fcc Pd (ferromagnetic in r²SCAN, unlike the real metal; the moments lower that metal by about 10 meV per Pd atom), fcc Al and F₂ molecules.", "Our list of phases has no other structure of this formula, so none was compared.", "r²SCAN can choose the wrong magnetic order, or give one to a crystal that really has none."], "caution": "Some of these results are doubtful; see the notes after them.", "structure": {"cell": {"a": 7.265, "b": 7.116, "c": 10.059}, "sites": [["Rb", "4c", 0.03, 0.25, 0.369], ["Pd", "4c", 0.2121, 0.25, 0.7354], ["Al", "4a", 0, 0, 0], ["F", "4c", 0.0365, 0.25, 0.0126], ["F", "4c", 0.4509, 0.25, 0.8595], ["F", "8d", 0.1252, 0.5047, 0.8459], ["F", "8d", 0.2126, 0.5346, 0.0893]], "relaxed_in": "r²SCAN", "before_relaxation": {"source": "a calculated one from the Materials Project", "space_group": "Pnma", "cell": {"a": 7.393, "b": 7.233, "c": 10.289}, "sites": [["Rb", "4c", 0.0191, 0.25, 0.3682], ["Pd", "4c", 0.2193, 0.25, 0.7374], ["Al", "4a", 0, 0, 0], ["F", "4c", 0.0301, 0.25, 0.0161], ["F", "4c", 0.4598, 0.25, 0.8593], ["F", "8d", 0.1342, 0.5008, 0.8514], ["F", "8d", 0.2066, 0.5311, 0.0948]]}}, "values": {"formation_energy_eV_per_atom": -2.911, "energy_above_hull_meV_per_atom": 0, "cohesive_energy_eV_per_atom": 4.43, "band_gap_eV": 1.87, "gap_is_direct": true, "least_direct_gap_eV": 1.87, "density_g_per_cm3": 4.25, "volume_Å3_per_atom": 14.44, "magnetic_order": "antiferromagnetic", "kind_of_order_is_decided_in_this_method": true, "net_moment_μB_per_formula_unit": 0.0, "dimensions_of_bonding": 3, "is_polar": false, "nearest_neighbours_Å": {"Al–F": 1.8, "Pd–F": 2.12, "Rb–F": 2.79}, "neighbours": {"Rb": "12 F at 2.79 to 3.58 Å [3 more F at 3.71 to 3.78 Å]", "Pd": "6 F at 2.12 to 2.22 Å [PdF₆ octahedron, angles 81 to 110°]", "Al": "6 F at 1.80 Å [AlF₆ octahedron]", "F1": "2 Al at 1.80 Å (161° apart)", "F2": "2 Pd at 2.12 and 2.14 Å (118° apart) and 3 Rb (1 at 2.79 and 2 at 3.56 Å)", "F3 and F4": "1 Al at 1.80 Å, 1 Pd at 2.19 to 2.22 Å (Al–F–Pd 124 to 130°) and 2 Rb at 3.00 to 3.28 Å"}, "shortest_distances_of_other_pairs_Å": {"Pd–Al": 3.55, "Al–Al": 3.56, "Pd–Pd": 3.64, "Rb–Pd": 3.92}, "lowest_mixture_of_other_formulas": [{"formula": "RbPdF3", "space_group": "Pm-3m", "share_of_atoms": 0.556, "formation_energy_eV_per_atom": -2.143, "structure_is_from": "the Materials Project"}, {"formula": "AlF3", "space_group": "R-3c", "share_of_atoms": 0.444, "formation_energy_eV_per_atom": -3.87, "structure_is_from": "the Materials Project"}], "energy_above_that_mixture_meV_per_atom": -1}, "notes_on_the_results": {"notes": ["DFT reaches this structure both by itself and after a learned potential has taken the relaxation's first steps. No distortion of lower symmetry was looked for, except any that an order of spins or orbitals brings, so the crystal may be unstable against one.", "Through its 6 F, Pd shares corners with 2 Pd (Pd–F–Pd 118°) and 4 Al. Through its 6 F, Al shares corners with 4 Pd and 2 Al (Al–F–Al 161°). That count leaves out Rb.", "The relaxed crystal is itself among the listed phases, one from the Materials Project, and the Materials Project or the COD lists a sample in its space group.", "The band gap is direct, at a point near k = (0, 0.27, 0). The valence bands are as high at Γ, to within 0.01 eV. The conduction bands are as low at a point near k = (0.5, 0.28, 0), to within 0.01 eV. Here k is in the reciprocal axes of the conventional cell.", "Without a U, the gap in r²SCAN of a compound with moments on an open d shell can be several times too narrow."]}, "run_times": {"relaxation_and_ground_state": ["The learned potential PET-MAD, first guess at the structure, which DFT may not use (36 atoms): 14 s on 4 vCPUs (AMD EPYC).", "r²SCAN single point, 18 runs (spin-polarised): from 10 s (36 atoms, 24 k-points, light settings) to 58 s (36 atoms, 90 k-points) on 16 vCPUs (AMD EPYC), summing to 6.7 min.", "r²SCAN single point (36 atoms, 24 k-points, light settings): 15 s on 4 vCPUs (AMD EPYC).", "r²SCAN relaxation, 3 runs (36 atoms, spin-polarised): from 23 s (18 k-points, 5 steps) to 1.7 min (90 k-points, 5 steps) on 16 vCPUs (AMD EPYC), summing to 2.7 min.", "r²SCAN single point with band energies, 2 runs (36 atoms, 90 k-points, spin-polarised): 84 s (bands at 44 k-points) and 84 s (bands at 32 k-points) on 16 vCPUs (AMD EPYC).", "Together these used 3.3 vCPU-hours."]}}